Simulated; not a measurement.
{"formula": "Ca2MnO3(PO4)", "space_group": "Cm", "property": "magnetic ordering temperature, exchange couplings and magnons", "method": {"name": "r²SCAN+U (U = 1.7 eV on Mn) fit to collinear orders' energies, with a classical Monte Carlo", "program": "The DFT code and UppASD 6.0.2", "known_error": "On oxides and fluorides with a U it was mostly too low, and came within a quarter of the measured ordering temperature for 7 of 9 in our first test but only 1 of 11 in a second, where it gave 0.1 to 2 times the measured one, and it was far too high for a ferromagnetic iodide."}, "notes": ["The couplings are from the energies of collinear orders, with the relaxed crystal held. 10 runs were made, in cells of up to 22 atoms. The k-meshes have 30 to 36 points.", "They are fitted to E = −Σ J e·e over pairs of unit vectors, so a positive J favours parallel spins. There are 5 couplings, out to 7.7 Å, which take in those of longer bonds. They have as many terms as there are energies, so nothing tests the fit.", "The magnons are from linear spin-wave theory without anisotropy.", "The Curie–Weiss temperature is much rougher than an ordering temperature, and can have the wrong sign where couplings compete.", "A coupling's neighbours are the number of such pairs that an atom of its first site has, on average.", "With the same couplings, quantum spins S would have mean-field and Curie–Weiss temperatures (S + 1)/S times as large as these classical ones.", "With a U the couplings and magnons may still be too strong. Classical spins order too low, which can hide that in the temperature.", "The remaining notes are on the crystal's structure and ground state.", "In our tests on oxides, the gap in r²SCAN with a U missed measured ones by 0.5 eV on average, and was about as often too wide as too narrow.", "r²SCAN+U can choose the wrong magnetic order, or give one to a crystal that really has none."], "values": {"neel_temperature_K": null, "mean_field_temperature_K": 4.2, "curie_weiss_temperature_K": -1.9, "model_keeps_the_order": true, "magnon_bandwidth_meV": 1.4, "fastest_magnon_speed_km_per_s": 0.69, "slowest_magnon_speed_km_per_s": 0.05, "mean_spins_with_what_they_induce_μB": {"Mn": 2.0}, "chief_couplings": [{"pair": "Mn–Mn", "distance_Å": 4.76, "neighbours": 2, "spins": "opposed", "J_meV": -0.45}, {"pair": "Mn–Mn", "distance_Å": 5.76, "neighbours": 4, "spins": "opposed", "J_meV": 0.02}, {"pair": "Mn–Mn", "distance_Å": 6.99, "neighbours": 2, "spins": "parallel", "J_meV": -0.01}, {"pair": "Mn–Mn", "distance_Å": 7.05, "neighbours": 4, "spins": "parallel", "J_meV": 0.08}, {"pair": "Mn–Mn", "distance_Å": 7.7, "neighbours": 2, "spins": "opposed", "J_meV": 0.01}]}, "structure": {"cell": {"a": 6.995, "b": 9.161, "c": 4.756, "beta": 100.64}, "sites": [["Ca", "4b", 0, 0.1949, 0], ["Mn", "2a", 0.287, 0, 0.5837], ["P", "2a", 0.7269, 0, 0.4155], ["O", "2a", 0.1526, 0, 0.2586], ["O", "2a", 0.534, 0, 0.5433], ["O", "2a", 0.8879, 0, 0.6814], ["O", "4b", 0.2318, 0.3622, 0.2339], ["O", "4b", 0.2647, 0.1526, 0.7644]], "relaxed_in": "r²SCAN+U (U = 1.7 eV on Mn)", "starting_structure": "a calculated one from the Open Quantum Materials Database"}, "ground_state": {"method": "r²SCAN+U", "program": "dft", "energy_above_hull_meV_per_atom": 141, "magnetic_order": "antiferromagnetic"}, "notes_on_the_results": {"notes": ["All of one atom's couplings add up to: Mn +1.08 meV. In such a sum each counts as positive where it favours this order. In the model, parallel spins lie 0.79 meV per spin above this order, with the structure held.", "In the model this order is stable against every small turn, so no spiral, canting or other order lies lower.", "In a classical Monte Carlo (UppASD) it orders at 1.9 K, against 4.2 K in mean field. In one direction the order has next to no stiffness, so the Monte Carlo's figure depends much on the shape of the sample that was simulated, and isn't given as a value."]}, "run_times": {"this_property": ["r²SCAN+U single point, 6 runs (22 atoms, spin-polarised): from 27 s to 44 s (both of those: 36 k-points) on 4 vCPUs (AMD EPYC), summing to 3.3 min.", "r²SCAN+U single point, 4 runs (22 atoms, spin-polarised): from 13 s to 15 s (both of those: 36 k-points) on 16 vCPUs (AMD EPYC), summing to 56 s.", "UppASD, classical Heisenberg Monte Carlo temperature scan with the model's ground state and spin waves (2 spins and 14 couplings per cell, supercells of some thousands of spins): 25 s on 16 vCPUs (AMD EPYC).", "Together these used 35 vCPU-minutes."]}}